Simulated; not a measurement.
{"formula": "K3Ca2RuO6", "space_group": "C2/m", "property": "band gap", "method": {"name": "HSE06, without phonons or spin–orbit coupling", "program": "dft", "known_error": "In our one test on a magnet of a 4d or 5d metal HSE06's gap was about 2 eV wider than the measured one, and in 44 magnetic insulators of 3d metals it missed by 0.7 eV on average."}, "notes": ["Whether the gap is direct is judged in the zone of the magnetic cell, which is twice as large as the crystal's primitive cell and folds its bands.", "Excitations within a partly filled d shell can absorb light far below this gap.", "The remaining notes are on the crystal's structure and ground state.", "r²SCAN can choose the wrong magnetic order, or give one to a crystal that really has none."], "caution": "The crystal's structure or ground state is in some doubt; see the notes after the results.", "structure": {"cell": {"a": 5.783, "b": 10.006, "c": 6.364, "beta": 107.72}, "sites": [["K", "2a", 0, 0, 0], ["K", "4g", 0, 0.3317, 0], ["Ca", "4h", 0, 0.1666, 0.5], ["Ru", "2d", 0, 0.5, 0.5], ["O", "4i", 0.274, 0, 0.6848], ["O", "8j", 0.2059, 0.3558, 0.6843]], "relaxed_in": "r²SCAN", "starting_structure": "a calculated one from the Alexandria database"}, "values": {"band_gap_eV": 3.1, "gap_type": "indirect, but nearly direct", "least_direct_gap_eV": 3.11}, "ground_state": {"method": "r²SCAN", "program": "dft", "energy_above_hull_meV_per_atom": 0, "band_gap_eV": 1.74, "magnetic_order": "antiferromagnetic"}, "notes_on_the_results": {"notes": ["The remaining notes are on the crystal's structure and ground state.", "The ground state leaves out spin–orbit coupling, which is strong on Ru, and can change or remove the moments, and with them the order and any gap."]}, "run_times": {"this_property": ["HSE06 single point with band energies (24 atoms, 24 k-points, bands at 6 k-points, spin-polarised): 50 s on 16 vCPUs (Intel Xeon)."]}}